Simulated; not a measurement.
{"formula": "Na4Y3AsS8", "space_group": "R-3m", "property": "refractive index and optical absorption", "method": {"name": "r²SCAN by independent particles, moved to HSE06's gap, without excitons, local fields, phonons or spin–orbit coupling", "program": "dft", "known_error": "In our tests on 54 crystals with direct gaps over 1.2 eV, it missed the refractive index measured below the gap by 3% on average, while Abbe numbers were about a quarter too high, and absorption near the edge was often only half the measured."}, "notes": ["The onsets share the error of HSE06's gap. In our tests on 150 semiconductors to which it gave 1 to 4 eV, HSE06 missed the measured gap by 0.3 eV on average, and was up to about 1 eV too narrow in ionic ones.", "Coordinates of k are in the reciprocal axes of the conventional cell.", "The remaining notes are on the crystal's structure and ground state.", "The gap in r²SCAN is typically 20 to 30% too narrow, by our tests."], "values": {"refractive_index_at_long_wavelengths": 2.47, "electronic_permittivity": 6.11, "refractive_index_at_589_nm": 2.69, "refractive_index_at_589_nm_by_polarisation": {"across c": 2.79, "along c": 2.48}, "birefringence_at_long_wavelengths": 0.202, "birefringence_at_589_nm": 0.301, "abbe_number": 7.6, "onset_of_direct_absorption_at_1_per_μm_eV": 2.96, "onset_above_band_gap_eV": 0.22, "onset_of_direct_absorption_at_10_per_μm_eV": 3.1, "direct_absorption_at_589_nm_per_μm": 0, "efficiency_of_an_ideal_solar_cell_0.5_μm_thick_by_direct_absorption_percent": 4.6}, "structure": {"cell": {"a": 7.855, "c": 19.826}, "sites": [["Na", "3a", 0, 0, 0], ["Na", "9e", 0.5, 0, 0], ["Y", "9d", 0.5, 0, 0.5], ["As", "3b", 0, 0, 0.5], ["S", "6c", 0, 0, 0.2433], ["S", "18h", 0.1608, 0.8392, 0.5745]], "relaxed_in": "r²SCAN", "starting_structure": "a calculated one from the Alexandria database"}, "ground_state": {"method": "r²SCAN", "program": "dft", "energy_above_hull_meV_per_atom": 44, "magnetic_order": "none"}, "notes_on_the_results": {"notes": ["Every transition is moved up by 0.42 eV, which makes the least direct gap 2.96 eV, as in HSE06. The band gap in HSE06 is 2.73 eV, and without phonons nothing is absorbed between the two. The calculated cell is nearly 4 copies of a smaller one, whose bands it folds together, so the least direct gap here may be an indirect gap of that smaller cell.", "The transition across r²SCAN's least direct gap, at the zone-boundary point k = (0.5, 0, 0.5) in this cell's folded zone, is allowed: its Kane energy 2|p|²/m is 2.65 eV, as a mean over polarisations (4.0 across c and 0.00 along c).", "Some polarisation reaches 1 per μm at 2.96 eV, and at 3.27 eV all of them do, a spread of 0.32 eV. By axis, it is first reached at 2.96 eV across c and 3.27 eV along c.", "Up to 10 eV, the mean ε₂, smoothed by 0.1 eV, has peaks of 5.5 at 3.4 eV, 10 at 4.3 eV and 7.5 at 7.2 eV.", "Sunlight (AM1.5G) offers 3.7 mA/cm² above the band gap of 2.73 eV, of which a film 500 nm thick on a mirror, with no reflection at its front, absorbs 2.1 by direct transitions. With only the radiative loss of a perfect absorber with that gap, a film's efficiency would be 4.6%."]}, "run_times": {"this_property": ["HSE06 single point with band energies (16 atoms, 3×3×3 k-mesh, bands at 4 k-points): 26 s on 16 vCPUs (Intel Xeon).", "r²SCAN single point with independent-particle optics (16 atoms, 4×4×4 k-mesh, 148 bands, k·p interpolation between the k-points): 99 s on 4 vCPUs (Intel Xeon).", "r²SCAN single point with independent-particle optics (16 atoms, 4×4×4 k-mesh, 1 k-point for the optics, 46 empty bands): 24 s on 4 vCPUs (Intel Xeon).", "Together these used 15 vCPU-minutes."]}}